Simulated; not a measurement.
{"formula": "TiPt5Zn4", "space_group": "P4/mmm", "property": "electric field gradients and quadrupole couplings", "method": {"name": "r²SCAN", "program": "dft", "known_error": "These runs use the DFT code's usual PAW data, as the ground state did."}, "notes": ["The gradients are for atoms at rest. Vzz is the tensor's principal value of largest size. A coupling is the size of eQVzz/h, for the isotope's tabulated quadrupole moment Q (Stone, IAEA, INDC(NDS)-0833, 2021). A site's number counts its element's sites in the structure's order.", "Spin–orbit coupling is left out, which can move the gradients at and beside Pt. In our tests it moved some heavy elements' by next to nothing, and Bi's in Bi₂Se₃ by over half.", "The gradients are those of the magnetic state, whose order, uneven filling of the orbitals or slight distortion can give a site a gradient or an asymmetry that the structure's symmetry forbids. Where it makes a site's atoms differ, the largest is given. An NQR line leaves out the hyperfine field of that order, which would split it.", "The remaining notes are on the crystal's structure and ground state.", "r²SCAN can give a metal moments that are too large, or that the real one lacks, and can choose the wrong order."], "caution": "Some of these results are doubtful; see the notes after them.", "structure": {"cell": {"a": 2.859, "c": 17.624}, "sites": [["Ti", "1a", 0, 0, 0], ["Pt", "1d", 0.5, 0.5, 0.5], ["Pt", "2h", 0.5, 0.5, 0.1047], ["Pt", "2h", 0.5, 0.5, 0.303], ["Zn", "2g", 0, 0, 0.2062], ["Zn", "2g", 0, 0, 0.4018]], "relaxed_in": "r²SCAN", "starting_structure": "a calculated one from the Alexandria database"}, "values": {"sites": {"Ti": {"Vzz_1e21_V_per_m2": null}, "Pt1": {"Vzz_1e21_V_per_m2": 18.5, "asymmetry": 0.0, "Vzz_axis": "along c"}, "Pt2": {"Vzz_1e21_V_per_m2": 9.27, "asymmetry": 0.0, "Vzz_axis": "along c"}, "Pt3": {"Vzz_1e21_V_per_m2": 15.6, "asymmetry": 0.0, "Vzz_axis": "along c"}, "Zn1": {"Vzz_1e21_V_per_m2": -1.35, "asymmetry": 0.0, "isotope": "67Zn", "quadrupole_coupling_size_MHz": 3.98, "highest_NQR_line_MHz": 1.19}, "Zn2": {"Vzz_1e21_V_per_m2": -2.14, "asymmetry": 0.0, "isotope": "67Zn", "quadrupole_coupling_size_MHz": 6.31, "highest_NQR_line_MHz": 1.89}}}, "ground_state": {"method": "r²SCAN", "program": "dft", "energy_above_hull_meV_per_atom": 24, "magnetic_order": "antiferromagnetic", "kind_of_order_is_decided_in_this_method": false}, "notes_on_the_results": {"notes": ["In 10²¹ V/m², Vzz comes out as −0.15 (asymmetry 0.00) at Ti. That isn't given as a value, since it changes much with the k-points.", "At Pt2, a coarser mesh of k-points changes the gradient by 8%.", "By Löwdin's projections in the DFT code, Pt1's d orbitals hold 9.32 electrons, and dxy + dx²−y² − (dxz + dyz)/2 − dz² is −0.06, with z along the axis of Vzz; Pt2's d orbitals hold 9.09 electrons, and dxy + dx²−y² − (dxz + dyz)/2 − dz² is −0.05, with z along the axis of Vzz; Pt3's d orbitals hold 9.32 electrons, and dxy + dx²−y² − (dxz + dyz)/2 − dz² is −0.06, with z along the axis of Vzz. These counts move charge from anions to cations, so they compare only between sites with like neighbours, and to about 0.03 electron. A positive imbalance makes Vzz more positive, but uneven p orbitals, which aren't counted, often outweigh it.", "The gradient at Pt1, Pt2 and Pt3 is what is left of large parts that cancel.", "At Zn1 and Zn2, a coarser mesh of k-points may change the gradient by up to a quarter, or by 0.04 × 10²¹ V/m² where it is small.", "We haven't compared a gradient at Pt1, Pt2 and Pt3 with measurement, so the known error doesn't cover it.", "The remaining notes are on the crystal's structure and ground state.", "The magnetic order is undecided, since the lowest states are too close to rank with confidence."]}, "run_times": {"this_property": ["r²SCAN single point with electric field gradients (20 atoms, 648 k-points, spin-polarised): 4.3 min on 16 vCPUs (Intel Xeon).", "r²SCAN single point with electric field gradients on a coarser k-mesh as a check (20 atoms, 288 k-points, spin-polarised): 5.2 min on 4 vCPUs (Intel Xeon).", "r²SCAN single point (20 atoms, 288 k-points, spin-polarised): 43 s on 16 vCPUs (AMD EPYC).", "Together these used 1.7 vCPU-hours."]}}